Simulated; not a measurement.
{"formula": "YAgNiF6", "space_group": "P-31c", "property": "electric field gradients and quadrupole couplings", "method": {"name": "r²SCAN+U (U = 2.4 eV on Ni)", "program": "our DFT code", "known_error": "In our tests on 74 crystals, none a known magnet or with a U, 83 quadrupole couplings lay typically 10% from the measured ones, but small ones can be far off, and in four salts with nearly degenerate d orbitals Fe's Mössbauer splittings were mostly 1.6 to 3 times too large."}, "notes": ["The gradients are for atoms at rest. Vzz is the tensor's principal value of largest size. A coupling is the size of eQVzz/h, for the isotope's tabulated quadrupole moment Q (Stone, IAEA, INDC(NDS)-0833, 2021).", "The gradient at Ni is less sure than the known error says. In our repeats of gradients over 0.3 × 10²¹ V/m² that passed our other checks, our DFT code's and VASP's sizes differed by over a quarter at 17 of 48 sites of Ni and 12 of 44 of Ir, against 4% of all others.", "The gradients are those of the magnetic state, whose order, uneven filling of the orbitals or slight distortion can give a site a gradient or an asymmetry that the structure's symmetry forbids. Where it makes a site's atoms differ, the largest is given. An NQR line leaves out the hyperfine field of that order, which would split it.", "The remaining notes are on the crystal's structure and ground state.", "In our tests on five chlorides and bromides, the gap in r²SCAN with a U was up to 1.5 eV too narrow. We have tested no fluoride, whose gap may be several eV too narrow.", "r²SCAN+U can choose the wrong magnetic order, or give one to a crystal that really has none."], "caution": "Some of these results are doubtful; see the notes after them.", "values": {"sites": {"Ag": {"Vzz_1e21_V_per_m2": 1.55, "asymmetry": 0.0}, "Y": {"Vzz_1e21_V_per_m2": 8.7, "asymmetry": 0.0}, "Ni": {"Vzz_1e21_V_per_m2": 0.21, "asymmetry": 0.0, "Vzz_axis": "along c", "isotope": "61Ni", "quadrupole_coupling_size_MHz": 0.823, "highest_NQR_line_MHz": 0.412}, "F": {"Vzz_1e21_V_per_m2": 5.11, "asymmetry": 0.84}}}, "structure": {"cell": {"a": 5.65, "c": 9.683}, "sites": [["Ag", "2b", 0, 0, 0], ["Y", "2c", "1/3", "2/3", 0.25], ["Ni", "2d", "2/3", "1/3", 0.25], ["F", "12i", 0.0227, 0.3776, 0.6379]], "relaxed_in": "r²SCAN+U (U = 2.4 eV on Ni)", "starting_structure": "a calculated one from the Alexandria database"}, "ground_state": {"method": "r²SCAN+U", "program": "our DFT code", "energy_above_hull_meV_per_atom": 120, "magnetic_order": "antiferromagnetic", "kind_of_order_is_decided_in_this_method": false}, "notes_on_the_results": {"notes": ["By Löwdin's projections, Ni's d orbitals hold 8.19 electrons, and dxy + dx²−y² − (dxz + dyz)/2 − dz² is −0.03, with z along the axis of Vzz. These counts move charge from anions to cations, so they compare only between sites with like neighbours, and to about 0.03 electron. A positive imbalance makes Vzz more positive, but uneven p orbitals, which aren't counted, often outweigh it.", "Where the asymmetry is near 1, Vzz's sign and axis say little.", "The remaining notes are on the crystal's structure and ground state.", "The magnetic order is undecided, since the lowest states are too close to rank with confidence.", "The gap depends on the order: in r²SCAN+U and on the same k-points, another state, with a net moment of 2.0 μB per formula unit, has a gap that is 0.06 eV narrower."]}, "run_times": {"this_property": ["Our DFT code, r²SCAN+U single point with electric field gradients (18 atoms, 196 k-points, spin-polarised): 25 s on 16 vCPUs (AMD EPYC).", "Our DFT code, r²SCAN+U single point (18 atoms, 196 k-points, spin-polarised): 36 s on 16 vCPUs (AMD EPYC).", "Together these used 16 vCPU-minutes."]}}